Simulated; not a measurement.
{"formula": "Ge(TeO3)2", "space_group": "P2_1/c", "property": "vacancy", "of": {"defect": "Te vacancy", "charge": 0}, "method": {"name": "r²SCAN supercell, relaxed in a fixed cell", "program": "dft", "known_error": "In 25 pure metals the vacancy's energy was 0.3 eV from the measured one on average and up to 1.1 eV off, and five vacancies other than O's in compounds with a gap were 0.2 to 1.1 eV too low; no alloy or metallic compound was checked, and of magnetic compounds only two oxides, whose O vacancies were 0.3 and 0.9 eV too high."}, "notes": ["It is in a supercell of 72 atoms that repeats every 10.5 Å.", "In the compound the chemical potential of Te is at most its element's, and wherever it is lower, the vacancy costs less by as much.", "Only the neutral defect was calculated, though in a crystal with a gap a charged one may cost less.", "The values leave out spin–orbit coupling.", "The remaining notes are on the crystal's structure and ground state.", "The gap in r²SCAN is typically 20 to 30% too narrow, by our tests."], "caution": "Some of these results are doubtful; see the notes after them.", "values": {"formation_energy_with_its_atom_put_in_its_element_eV": 6.04, "element_as": "trigonal Te (space group P3_121)", "change_of_net_moment_muB": 0.0}, "structure": {"cell": {"a": 5.249, "b": 7.129, "c": 8.955, "beta": 124.51}, "sites": [["Ge", "2a", 0, 0, 0], ["Te", "4e", 0.3, 0.1565, 0.7804], ["O", "4e", 0.1867, 0.0877, 0.2383], ["O", "4e", 0.2742, 0.7076, 0.588], ["O", "4e", 0.2882, 0.1477, 0.9887]], "relaxed_in": "r²SCAN", "starting_structure": "a measured one from the Crystallography Open Database"}, "ground_state": {"method": "r²SCAN", "program": "dft", "energy_above_hull_meV_per_atom": 0, "magnetic_order": "none"}, "notes_on_the_results": {"notes": ["With no atom moved, it would take 12.42 eV in a run without spin, and perhaps far less with spin.", "Relaxing moves the nearest atoms: 3 O by 0.06 to 1.26 Å inwards. That counts only the distance from the site, and the whole move is up to 2.23 Å. The distances that shorten by 0.4 Å or more, to under 3.6 Å, are 2 O–O from 2.76 to 1.45 Å, 1 Ge–O from 4.07 to 2.82 Å, 1 Ge–O from 4.55 to 2.86 Å, 1 O–O from 2.74 to 2.32 Å, 2 O–O from 4.65 to 2.90 Å, 1 O–O from 5.25 to 3.37 Å and 1 more, which may include new bonds.", "The crystal's gap in r²SCAN is 4.48 eV, and the vacancy leaves 2.0 electrons in it, about 1.8 eV above the valence band.", "A learned potential (PET-OMat) gave DFT its first guess. It also pushed the atoms around this vacancy to look for other minima, and the lowest that it reached in that way led DFT to a higher form. Six further starting structures for DFT had a new bond between two of the vacancy's anions, or one anion moved into the empty site. One of the first kind gave the lowest form. Also relaxed: the same site from a starting structure with bonded anions, 0.24 eV higher (its largest move is O's 2.06 Å, its shortest new contact is O–O at 1.39 Å and its highest filled level lies about 1.4 eV above the valence band); the same site from a starting structure with bonded anions, 0.53 eV higher (its largest move is O's 1.88 Å, its shortest new contact is O–O at 1.41 Å and its highest filled level lies about 1.9 eV above the valence band); the same site from a pushed guess, 1.00 eV higher (its largest move is O's 1.79 Å, its shortest new contact is O–O at 1.45 Å and its highest filled level lies about 1.8 eV above the valence band); the same site from the undistorted crystal, 2.16 eV higher."]}, "run_times": {"this_property": ["The learned potential PET-OMat, relaxations of a supercell with a vacancy (71 atoms, 1 defect position): 3.0 min on 16 vCPUs (AMD EPYC).", "r²SCAN relaxation in a fixed cell, 9 runs (9 k-points): from 41 s (71 atoms, 11 steps) to 96 s (71 atoms, 16 steps) on 16 vCPUs (AMD EPYC), summing to 9.7 min.", "r²SCAN single point, 18 runs (71 atoms): from 23 s to 47 s (both of those: 9 k-points, spin-polarised) on 16 vCPUs (AMD EPYC), summing to 11 min.", "r²SCAN single point, 2 runs (18 atoms): 13 s (36 k-points) and 18 s (72 k-points) on 4 vCPUs (Intel Xeon).", "Together these used 6.4 vCPU-hours.", "Its runs, timed or not, include those on the perfect crystal, but not any shared ones behind its element's energy."]}}